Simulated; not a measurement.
{"material": "Pm-3m PrB₆(111) on Cmcm Hf₃AlN(001)", "family": "joints between two conductors", "design": {"substrate": "Hf3AlN", "film": "PrB6", "fit": 1}, "method": "One abrupt interface between two stoichiometric slabs in vacuum, at 0 K, with the film strained to the substrate. Indices are on the axes of each space group's standard setting. Each crystal was relaxed beforehand in r²SCAN+rVV10 in VASP. The learned potential PET-MAD ranked its faces and endings, and with D3 chose the arrangement, and but for magnetic metals and some other magnets set the film's thinning and inner displacements and each slab's far face, which DFT holds as they are. r²SCAN+rVV10 in our DFT code (PAW, 480 eV, dipole correction) relaxed up to 6 Å on each side of the interface, and the same atoms of each slab alone, for up to three pairs of endings. The values are those of the pair with the highest work of separation less the cost of its two cuts, which is the potential's less what the bare slabs gain in DFT.", "check_against_measurements": {"summary": "The works were compared with published values for 30 pairs. The 6 pairs of solid elements, whose values rest on estimated surface energies, were 0.27 J/m² off (root mean square), but the 24 of a metal on a carbide, nitride or boride, mostly measured as liquid drops and then raised by 28% (the median by which the solid metals' calculated surface energies exceed their liquids' measured surface tensions), were 1.3 J/m² too high on average, and their differences hardly beat predicting none (1.15 against 1.26 J/m²). The work functions of 41 faces, nearly all of elements, were 0.31 eV off, and 0.11 eV too low on average. Works between other compounds, and the distance, are unchecked. About a fifth of the library was added after this comparison: most of its magnets, ordered alloys and semimetals, every crystal of over 24 atoms, and those with Pr, Nd or a noble gas.", "properties": {"work of separation": {"bar": "missed, with an error in a change of 1.18 J/m², against a bar of 0.45 and 1.44 for predicting no change", "least_change_taken_as_resolved": "1.45 J/m²"}, "contact potential": {"bar": "missed, with an error in a change of 0.41 eV, against a bar of 0.30 and 0.82 for predicting no change", "least_change_taken_as_resolved": "0.45 eV"}}}, "warnings": ["The 4f electrons of Pr are held in the core, as for a trivalent atom, by pslibrary's PAW files with an added f projector that was set by agreement with VASP.", "Nothing tests how far the two crystals would react in time, or whether this interface could be grown. Other faces, endings or oxygen contents can give very different values."], "substrate": {"formula": "Hf3AlN", "space_group": "Cmcm", "lattice_lengths_A": [3.295, 11.325, 8.834], "face": "(001)", "cells_in_the_ending": 1, "outer_planes_before_relaxing": "Hf, N at 0.4 Å, Hf at 0.7 Å, HfAl at 2.6 Å", "on_the_relaxed_bare_face": "each element's outermost atom lies at a depth of 0.0 Å for Hf, 0.2 Å for N and 2.5 Å for Al", "bare_work_function_eV": 3.7}, "film": {"formula": "PrB6", "space_group": "Pm-3m", "lattice_lengths_A": [4.135, 4.135, 4.135], "face": "(111)", "cells_in_the_ending": 1, "outer_planes_before_relaxing": "B₃, Pr at 0.5 Å, B₃ at 1.0 Å, B₃ at 2.4 Å", "on_the_relaxed_bare_face": "each element's outermost atom lies at a depth of 0.0 Å for B and 0.5 Å for Pr", "note": "The lattice lengths are the unstrained crystal's, and the bare levels the strained film's.", "bare_work_function_eV": 4.15}, "fit": "4 cells of PrB₆(111) on 6 of Hf₃AlN(001), with [1-21] along [100], in 111.9 Å² and 230 atoms; the film is strained by −2.4% and −3.2% in the plane and +2.2% along its normal", "values": {"work_of_separation_J_per_m2": 2.32, "shortest_distance_across_A": 1.63, "contact_potential_eV": 0.45}, "standard_errors": {"work_of_separation_J_per_m2": 0.02, "contact_potential_eV": 0.15, "shortest_distance_across_A": 0.27}, "definitions": {"work_of_separation_J_per_m2": "The energy to part the interface into two relaxed slabs, with the film still strained.", "shortest_distance_across_A": "The shortest distance between an atom of the substrate and one of the film.", "contact_potential_eV": "The film's work function less the substrate's, on the bare faces that join.", "standard_errors": "Rough allowances for tied endings, a field in a slab, charge in r²SCAN's bands or a semimetal's gap on the k-mesh. They aren't statistical, and leave out the method's own error."}, "search": ["the learned potential PET-MAD, with D3's dispersion, relaxed 32 placings of 2 pairs of endings, and has a work of separation of 2.44 J/m² for this one", "Hf₃AlN ends, before relaxing and in one cell of its face, in Hf, N at 0.4 Å, Hf at 0.7 Å, HfAl at 2.6 Å", "PrB₆ ends, before relaxing and in one cell of its face, in B₃, Pr at 0.5 Å, B₃ at 1.0 Å, B₃ at 2.4 Å", "the potential has no spin, and was given La in place of Pr"], "other_endings": ["in the same DFT with Hf₃AlN ending in HfAl, Hf at 1.8 Å, N at 2.2 Å, Hf at 2.6 Å, which ranks 0.06 J/m² behind: contact potential +0.16 eV and work of separation 2.28 J/m², with a bare work function of 4.00 eV for Hf₃AlN and B–Al nearest across (its joined cell's furthest atom, of Hf, moved 0.43 Å)", "another pair of endings ties with the first, in this ranking or in the potential's alone, so its values could have come first"], "bonding": "shortest distance across 1.63 Å (B–N, the film's atom first); contacts within 1.17 times their covalent radii and 0.7 Å of both atoms' shortest: B–N 0.9 per nm² at 1.63 Å, B–Hf 21.4 per nm² at 2.26–3.01 Å, Pr–N 1.8 per nm² at 2.86–2.90 Å, Pr–Hf 1.8 per nm² at 3.14–3.43 Å", "structure": {"cell_A": [[9.884, 0.0, 0.0], [0.0, 11.325, 0.0], [0.0, 0.0, 38.4]], "symbols": "Hf Al Hf N Hf Hf Al Hf N Hf Hf Al Hf N Hf Hf Al Hf N Hf Hf Al Hf N Hf Hf Al Hf N Hf Hf Al Hf N Hf Hf Al Hf N Hf Hf Al Hf N Hf Hf Al Hf N Hf Hf Al Hf N Hf Hf Al Hf N Hf Hf Al Hf N Hf Hf Al Hf N Hf Hf Al Hf N Hf Hf Al Hf N Hf Hf Al Hf N Hf Hf Al Hf N Hf B B B Pr B B B B B B Pr B B B B B B Pr B B B B B B Pr B B B B B B Pr B B B B B B Pr B B B B B B Pr B B B B B B Pr B B B B B B Pr B B B B B B Pr B B B B B B Pr B B B B B B Pr B B B B B B Pr B B B B B B Pr B B B B B B Pr B B B B B B Pr B B B B B B Pr B B B B B B Pr B B B B B B Pr B B B B B B Pr B B B", "substrate_atoms": 90, "positions_from_the_learned_potential_A": [[1.65, 5.17, 7.4], [3.3, 2.79, 7.16], [1.65, 1.46, 9.12], [9.88, 11.31, 9.53], [3.29, 4.19, 9.86], [3.3, 0.47, 11.7], [1.65, 2.78, 11.71], [3.29, 4.21, 13.54], [0.0, 0.0, 13.91], [1.65, 1.46, 14.27], [1.65, 5.22, 16.14], [3.28, 2.82, 16.22], [1.58, 1.47, 18.14], [9.87, 11.28, 18.17], [3.39, 4.14, 18.86], [3.29, 10.83, 7.4], [4.94, 8.45, 7.16], [3.29, 7.12, 9.12], [1.65, 5.65, 9.53], [4.94, 9.86, 9.86], [4.94, 6.13, 11.7], [3.3, 8.45, 11.71], [4.94, 9.87, 13.54], [1.65, 5.66, 13.91], [3.29, 7.12, 14.28], [3.31, 10.9, 16.1], [4.93, 8.51, 16.2], [3.3, 7.09, 18.18], [1.7, 5.58, 18.39], [4.85, 9.9, 18.74], [4.94, 5.17, 7.4], [6.59, 2.79, 7.16], [4.94, 1.46, 9.12], [3.29, 11.31, 9.53], [6.59, 4.19, 9.86], [6.59, 0.47, 11.7], [4.94, 2.78, 11.71], [6.59, 4.21, 13.54], [3.29, 0.0, 13.91], [4.94, 1.47, 14.28], [4.92, 5.16, 16.04], [6.62, 2.81, 16.16], [4.96, 1.45, 18.19], [3.19, 11.3, 18.35], [6.56, 4.28, 18.57], [6.59, 10.83, 7.4], [8.24, 8.45, 7.16], [6.59, 7.12, 9.12], [4.94, 5.65, 9.53], [8.24, 9.86, 9.86], [8.24, 6.13, 11.7], [6.59, 8.45, 11.71], [8.24, 9.87, 13.54], [4.94, 5.66, 13.91], [6.59, 7.13, 14.3], [6.58, 10.87, 16.13], [8.28, 8.47, 16.25], [6.56, 7.11, 18.18], [4.93, 5.65, 18.03], [8.3, 9.92, 18.75], [8.24, 5.17, 7.4], [0.0, 2.79, 7.16], [8.24, 1.46, 9.12], [6.59, 11.31, 9.53], [9.88, 4.19, 9.86], [0.0, 0.47, 11.7], [8.24, 2.78, 11.71], [0.0, 4.21, 13.54], [6.59, 0.0, 13.91], [8.23, 1.46, 14.27], [8.28, 5.25, 16.11], [0.01, 2.85, 16.16], [8.29, 1.47, 18.12], [6.6, 11.29, 18.42], [0.02, 4.14, 18.69], [9.88, 10.83, 7.4], [1.65, 8.45, 7.16], [9.88, 7.12, 9.12], [8.24, 5.65, 9.53], [1.65, 9.86, 9.86], [1.65, 6.13, 11.7], [0.0, 8.45, 11.71], [1.65, 9.87, 13.54], [8.24, 5.66, 13.91], [9.88, 7.12, 14.23], [9.85, 10.88, 16.05], [1.62, 8.42, 16.18], [0.04, 7.16, 18.44], [8.32, 5.65, 18.27], [1.57, 9.86, 18.51], [7.52, 7.59, 31.24], [1.2, 5.56, 31.24], [7.53, 3.52, 31.24], [0.47, 2.72, 30.8], [8.23, 6.4, 30.43], [9.69, 5.56, 30.42], [8.23, 4.71, 30.42], [9.21, 4.7, 28.95], [7.73, 5.55, 28.95], [9.21, 6.41, 28.95], [7.08, 2.72, 28.43], [9.87, 3.59, 27.93], [1.48, 2.72, 27.93], [9.87, 1.86, 27.93], [0.98, 1.86, 26.49], [9.37, 2.73, 26.49], [0.98, 3.59, 26.49], [8.72, 5.56, 25.96], [1.61, 0.76, 25.42], [8.08, 2.69, 25.43], [1.65, 4.69, 25.49], [7.57, 7.55, 24.06], [1.12, 5.55, 24.09], [7.56, 3.57, 24.04], [0.49, 2.71, 23.44], [8.21, 6.41, 23.11], [9.68, 5.55, 23.14], [8.19, 4.71, 23.09], [9.25, 4.69, 21.69], [7.74, 5.57, 21.62], [9.24, 6.42, 21.7], [7.12, 2.75, 21.22], [0.11, 3.53, 20.89], [1.57, 2.86, 20.27], [0.04, 2.01, 20.23], [7.52, 1.93, 31.24], [1.2, 11.22, 31.24], [7.53, 9.18, 31.24], [0.47, 8.38, 30.8], [8.23, 0.73, 30.43], [9.69, 11.22, 30.42], [8.23, 10.37, 30.42], [9.21, 10.36, 28.95], [7.73, 11.22, 28.95], [9.21, 0.75, 28.95], [7.08, 8.38, 28.43], [9.87, 9.25, 27.93], [1.48, 8.39, 27.93], [9.87, 7.52, 27.93], [0.98, 7.53, 26.49], [9.37, 8.39, 26.49], [0.98, 9.25, 26.49], [8.72, 11.22, 25.96], [1.65, 6.42, 25.49], [8.09, 8.43, 25.45], [1.61, 10.36, 25.43], [7.58, 1.83, 23.94], [1.11, 11.22, 23.95], [7.58, 9.29, 23.97], [0.5, 8.41, 23.39], [8.25, 0.74, 22.76], [9.75, 11.22, 22.78], [8.24, 10.37, 22.78], [9.31, 10.32, 21.3], [7.84, 11.22, 21.18], [9.33, 0.79, 21.28], [7.08, 8.29, 21.29], [0.08, 9.08, 20.3], [1.58, 8.24, 20.34], [0.11, 7.5, 20.8], [2.58, 10.42, 31.24], [6.14, 8.39, 31.24], [2.58, 6.35, 31.24], [5.42, 5.55, 30.8], [3.29, 9.23, 30.43], [4.75, 8.39, 30.42], [3.29, 7.54, 30.42], [4.27, 7.53, 28.95], [2.78, 8.39, 28.95], [4.27, 9.24, 28.95], [2.13, 5.55, 28.43], [4.93, 6.42, 27.93], [6.43, 5.56, 27.93], [4.92, 4.69, 27.93], [5.93, 4.7, 26.49], [4.43, 5.56, 26.49], [5.93, 6.42, 26.49], [3.78, 8.39, 25.96], [6.58, 3.55, 25.46], [3.14, 5.55, 25.47], [6.59, 7.56, 25.48], [2.62, 10.36, 24.01], [6.07, 8.4, 24.06], [2.62, 6.42, 24.05], [5.42, 5.55, 23.4], [3.26, 9.24, 22.99], [4.75, 8.36, 23.08], [3.26, 7.53, 23.02], [4.28, 7.52, 21.58], [2.82, 8.4, 21.5], [4.36, 9.23, 21.61], [2.07, 5.64, 21.27], [4.97, 6.43, 20.55], [6.41, 5.63, 20.64], [5.06, 4.7, 20.59], [2.58, 4.76, 31.24], [6.14, 2.72, 31.24], [2.58, 0.69, 31.24], [5.42, 11.21, 30.8], [3.29, 3.56, 30.43], [4.75, 2.72, 30.42], [3.29, 1.88, 30.42], [4.27, 1.87, 28.95], [2.78, 2.72, 28.95], [4.27, 3.58, 28.95], [2.13, 11.22, 28.43], [4.93, 0.76, 27.93], [6.43, 11.22, 27.93], [4.92, 10.36, 27.93], [5.93, 10.36, 26.49], [4.43, 11.22, 26.49], [5.93, 0.75, 26.49], [3.78, 2.73, 25.96], [6.59, 9.28, 25.45], [3.12, 11.23, 25.44], [6.59, 1.83, 25.44], [2.62, 4.69, 24.04], [6.06, 2.7, 24.02], [2.61, 0.77, 23.99], [5.41, 11.23, 23.5], [3.26, 3.59, 22.98], [4.75, 2.73, 23.01], [3.26, 1.89, 22.94], [4.33, 1.9, 21.52], [2.81, 2.78, 21.44], [4.3, 3.63, 21.56], [2.31, 11.27, 21.2], [5.07, 0.7, 20.69], [6.47, 11.3, 20.05], [5.14, 10.46, 20.93]], "relaxed_positions_A": [[1.65, 5.17, 7.4], [3.3, 2.79, 7.16], [1.65, 1.46, 9.12], [9.88, 11.31, 9.53], [3.29, 4.19, 9.86], [3.3, 0.47, 11.7], [1.65, 2.78, 11.71], [3.29, 4.21, 13.54], [0.0, 0.0, 13.91], [1.65, 1.46, 14.29], [1.65, 5.2, 16.15], [3.29, 2.82, 16.21], [1.59, 1.49, 18.12], [9.87, 11.3, 18.19], [3.4, 4.16, 18.78], [3.29, 10.83, 7.4], [4.94, 8.45, 7.16], [3.29, 7.12, 9.12], [1.65, 5.65, 9.53], [4.94, 9.86, 9.86], [4.94, 6.13, 11.7], [3.3, 8.45, 11.71], [4.94, 9.87, 13.54], [1.65, 5.66, 13.91], [3.29, 7.12, 14.3], [3.33, 10.86, 16.13], [4.95, 8.53, 16.16], [3.28, 7.1, 18.06], [1.69, 5.6, 18.41], [4.87, 9.91, 18.73], [4.94, 5.17, 7.4], [6.59, 2.79, 7.16], [4.94, 1.46, 9.12], [3.29, 11.31, 9.53], [6.59, 4.19, 9.86], [6.59, 0.47, 11.7], [4.94, 2.78, 11.71], [6.59, 4.21, 13.54], [3.29, 0.0, 13.91], [4.94, 1.46, 14.29], [4.92, 5.15, 16.05], [6.59, 2.83, 16.14], [4.97, 1.46, 18.2], [3.16, 11.31, 18.4], [6.56, 4.28, 18.55], [6.59, 10.83, 7.4], [8.24, 8.45, 7.16], [6.59, 7.12, 9.12], [4.94, 5.65, 9.53], [8.24, 9.86, 9.86], [8.24, 6.13, 11.7], [6.59, 8.45, 11.71], [8.24, 9.87, 13.54], [4.94, 5.66, 13.91], [6.59, 7.13, 14.31], [6.58, 10.86, 16.16], [8.27, 8.49, 16.22], [6.58, 7.1, 18.09], [4.91, 5.69, 18.06], [8.29, 9.92, 18.75], [8.24, 5.17, 7.4], [0.0, 2.79, 7.16], [8.24, 1.46, 9.12], [6.59, 11.31, 9.53], [9.88, 4.19, 9.86], [0.0, 0.47, 11.7], [8.24, 2.78, 11.71], [0.0, 4.21, 13.54], [6.59, 0.0, 13.91], [8.23, 1.46, 14.29], [8.27, 5.21, 16.12], [0.02, 2.87, 16.14], [8.28, 1.5, 18.07], [6.64, 11.3, 18.43], [0.01, 4.15, 18.72], [9.88, 10.83, 7.4], [1.65, 8.45, 7.16], [9.88, 7.12, 9.12], [8.24, 5.65, 9.53], [1.65, 9.86, 9.86], [1.65, 6.13, 11.7], [0.0, 8.45, 11.71], [1.65, 9.87, 13.54], [8.24, 5.66, 13.91], [9.88, 7.11, 14.26], [9.83, 10.87, 16.07], [1.59, 8.47, 16.14], [0.05, 7.18, 18.42], [8.31, 5.66, 18.27], [1.55, 9.87, 18.5], [7.55, 7.56, 31.26], [1.22, 5.53, 31.25], [7.55, 3.49, 31.26], [0.5, 2.69, 30.82], [8.25, 6.37, 30.44], [9.72, 5.53, 30.44], [8.25, 4.68, 30.44], [9.23, 4.67, 28.97], [7.75, 5.53, 28.96], [9.23, 6.38, 28.97], [7.1, 2.69, 28.45], [9.89, 3.56, 27.95], [1.51, 2.7, 27.95], [9.89, 1.83, 27.95], [1.01, 1.84, 26.51], [9.39, 2.7, 26.51], [1.01, 3.56, 26.51], [8.75, 5.53, 25.98], [1.63, 0.73, 25.45], [8.11, 2.66, 25.46], [1.67, 4.66, 25.49], [7.6, 7.51, 24.07], [1.14, 5.52, 24.08], [7.59, 3.54, 24.05], [0.5, 2.69, 23.41], [8.24, 6.38, 23.1], [9.72, 5.52, 23.1], [8.22, 4.67, 23.07], [9.27, 4.65, 21.65], [7.75, 5.54, 21.61], [9.26, 6.4, 21.66], [7.14, 2.7, 21.2], [0.15, 3.48, 20.87], [1.63, 2.83, 20.24], [0.11, 1.93, 20.24], [7.55, 1.9, 31.26], [1.22, 11.19, 31.25], [7.55, 9.15, 31.26], [0.5, 8.36, 30.82], [8.25, 0.71, 30.44], [9.72, 11.19, 30.44], [8.25, 10.34, 30.44], [9.23, 10.34, 28.97], [7.75, 11.19, 28.96], [9.23, 0.72, 28.97], [7.1, 8.36, 28.45], [9.89, 9.22, 27.95], [1.51, 8.36, 27.95], [9.89, 7.5, 27.95], [1.01, 7.5, 26.51], [9.39, 8.36, 26.51], [1.01, 9.22, 26.51], [8.75, 11.2, 25.98], [1.66, 6.4, 25.49], [8.11, 8.4, 25.47], [1.63, 10.33, 25.45], [7.61, 1.8, 23.97], [1.12, 11.19, 23.99], [7.61, 9.26, 23.98], [0.49, 8.39, 23.35], [8.26, 0.73, 22.8], [9.79, 11.2, 22.83], [8.25, 10.33, 22.81], [9.33, 10.29, 21.34], [7.86, 11.2, 21.2], [9.37, 0.76, 21.33], [7.09, 8.24, 21.28], [0.12, 9.11, 20.3], [1.62, 8.23, 20.29], [0.12, 7.51, 20.75], [2.6, 10.39, 31.26], [6.16, 8.36, 31.25], [2.61, 6.32, 31.26], [5.44, 5.52, 30.82], [3.31, 9.2, 30.44], [4.77, 8.36, 30.44], [3.31, 7.51, 30.44], [4.29, 7.51, 28.97], [2.81, 8.36, 28.96], [4.29, 9.21, 28.97], [2.16, 5.53, 28.45], [4.95, 6.39, 27.95], [6.45, 5.53, 27.95], [4.95, 4.67, 27.95], [5.95, 4.67, 26.51], [4.45, 5.53, 26.51], [5.95, 6.39, 26.51], [3.81, 8.36, 25.98], [6.6, 3.53, 25.48], [3.17, 5.53, 25.48], [6.61, 7.52, 25.49], [2.65, 10.33, 24.02], [6.09, 8.37, 24.06], [2.64, 6.4, 24.05], [5.47, 5.5, 23.37], [3.29, 9.22, 22.98], [4.78, 8.32, 23.06], [3.29, 7.49, 23.0], [4.31, 7.48, 21.55], [2.83, 8.36, 21.49], [4.39, 9.2, 21.6], [2.06, 5.62, 21.25], [4.98, 6.35, 20.57], [6.44, 5.6, 20.6], [5.05, 4.65, 20.54], [2.6, 4.73, 31.26], [6.16, 2.7, 31.25], [2.61, 0.66, 31.26], [5.44, 11.19, 30.82], [3.31, 3.54, 30.44], [4.77, 2.7, 30.44], [3.31, 1.85, 30.44], [4.29, 1.84, 28.97], [2.81, 2.7, 28.96], [4.29, 3.55, 28.97], [2.16, 11.19, 28.45], [4.95, 0.73, 27.95], [6.45, 11.19, 27.95], [4.95, 10.33, 27.95], [5.95, 10.33, 26.51], [4.45, 11.19, 26.51], [5.95, 0.73, 26.51], [3.81, 2.7, 25.98], [6.62, 9.26, 25.46], [3.15, 11.2, 25.46], [6.61, 1.8, 25.46], [2.65, 4.66, 24.04], [6.08, 2.68, 24.05], [2.65, 0.74, 24.02], [5.43, 11.2, 23.49], [3.29, 3.58, 22.98], [4.79, 2.7, 23.03], [3.28, 1.85, 22.97], [4.37, 1.86, 21.56], [2.84, 2.74, 21.45], [4.34, 3.6, 21.58], [2.41, 11.26, 21.2], [5.11, 0.68, 20.68], [6.54, 11.29, 20.05], [5.2, 10.43, 20.91]], "largest_force_eV_per_A": 0.053}, "run_times": ["structure search with the learned potential PET-MAD and D3 (230 atoms): 493 s on 16 vCPUs (AMD EPYC).", "r²SCAN+rVV10 relaxation of a slab in our DFT code, 5 runs (90 to 230 atoms): 92 to 970 s each on 16 vCPUs (AMD EPYC).", "r²SCAN+rVV10 single point of a slab in our DFT code, 2 runs (230 atoms): 308 to 426 s each on 60 vCPUs (AMD EPYC, Intel Xeon).", "r²SCAN+rVV10 single point of a slab in our DFT code, 3 runs (90 to 140 atoms): 78 to 928 s each on 16 vCPUs (AMD EPYC, Intel Xeon)."]}